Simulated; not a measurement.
{"formula": "ScZr2Au", "space_group": "P4mm", "property": "relaxed structure and formation energy", "method": {"name": "r²SCAN", "program": "our DFT code", "known_error": "On alloys and other crystals with few anions or none in our tests, it missed measured formation enthalpies by 0.05 eV per atom and volumes by 1.5% on average. Its competing phases and elements may have used any of our builds. Put on one zero, their energies agreed within 0.13 meV per atom in nine of ten, but about one magnetic run in fifty ended in another state."}, "notes": ["A learned potential took the relaxation's first steps, and DFT finished it. No distortion of lower symmetry was looked for, except any that an order of spins or orbitals brings, so the crystal may be unstable against one.", "The values with spin–orbit coupling rest on a further run, with no atom moved and the spins started along c. All the others leave it out. In our tests on six compounds, our DFT code and VASP differed by 0.01 eV per atom on average in the coupling's effect on the formation energy.", "The hull is built from a list of measured and predicted phases of these elements, in the same method. Most of those were relaxed by a learned potential and then loosely by DFT, which in a few left the potential's cell as it was.", "In our tests the cohesive energies of 22 transition metals missed by 0.4 eV per atom on average, and a compound carries its elements' errors in proportion.", "The states at the Fermi level are averaged over about 0.1 eV.", "A label such as Zr1 counts that element's sites, in the structure's order.", "The formation energy is relative to hcp Sc (ferromagnetic in r²SCAN, unlike the real metal; the moments lower that metal by about 40 meV per Sc atom), ω-Zr (lower in r²SCAN than its usual form) and fcc Au.", "Our list of phases has no other structure of this formula, so none was compared."], "caution": "Some of these results are doubtful; see the notes after them.", "values": {"formation_energy_eV_per_atom": -0.362, "energy_above_hull_meV_per_atom": 93, "cohesive_energy_eV_per_atom": 5.07, "band_gap_eV": 0.0, "states_at_fermi_level_per_eV_per_atom": 0.7, "unenhanced_sommerfeld_coefficient_mJ_per_K2_per_mol_of_atoms": 1.65, "density_g_per_cm3": 8.13, "volume_Å3_per_atom": 21.68, "magnetic_order": "ferromagnetic", "kind_of_order_is_decided_in_this_method": false, "net_moment_μB_per_formula_unit": 0.81, "formation_energy_with_spin_orbit_eV_per_atom": -0.377, "band_gap_with_spin_orbit_eV": 0.0, "states_at_fermi_level_with_spin_orbit_per_eV_per_atom": 0.74, "dimensions_of_bonding": 3, "is_polar": true, "nearest_neighbours_Å": {"Sc–Au": 2.89, "Zr–Au": 3.01, "Zr–Zr": 3.16}, "neighbours": {"Sc": "4 Au at 2.89 Å, 4 Sc at 3.26 Å and 5 Zr (4 at 3.27 and 1 at 3.70 Å)", "Zr1": "4 Au at 3.01 Å, 8 Zr (4 at 3.16 and 4 at 3.26 Å) and 1 Sc at 3.70 Å", "Zr2": "8 Zr (4 at 3.16 and 4 at 3.26 Å) and 4 Sc at 3.27 Å [cuboctahedron]", "Au": "4 Sc at 2.89 Å, 4 Zr at 3.01 Å and 4 Au at 3.26 Å [distorted cuboctahedron]"}, "lowest_mixture_of_other_formulas": [{"formula": "Zr3Au", "space_group": "Pm-3n", "share_of_atoms": 0.5, "formation_energy_eV_per_atom": -0.375, "structure_is_from": "the Materials Project"}, {"formula": "Sc2Au", "space_group": "Pnma", "share_of_atoms": 0.375, "formation_energy_eV_per_atom": -0.715, "structure_is_from": "the Materials Project"}, {"formula": "Zr", "share_of_atoms": 0.125}], "energy_above_that_mixture_meV_per_atom": 93}, "structure": {"cell": {"a": 3.257, "c": 8.173}, "sites": [["Sc", "1a", 0, 0, 0], ["Zr", "1a", 0, 0, 0.4524], ["Zr", "1b", 0.5, 0.5, 0.7167], ["Au", "1b", 0.5, 0.5, 0.2146]], "relaxed_in": "r²SCAN", "before_relaxation": {"source": "a calculated one from the Alexandria database", "space_group": "P4mm", "cell": {"a": 3.268, "c": 8.12}, "sites": [["Sc", "1a", 0, 0, 0], ["Zr", "1a", 0, 0, 0.4606], ["Zr", "1b", 0.5, 0.5, 0.7256], ["Au", "1b", 0.5, 0.5, 0.2203]]}}, "notes_on_the_results": {"notes": ["The magnetic order is undecided, since the lowest states are too close to rank with confidence. DFT often gives a metal weak moments that the real one lacks, so this one's may not be real."]}, "run_times": {"relaxation_and_ground_state": ["The learned potential PET-MAD, first guess at the structure, which DFT may not use (4 atoms): 16 s on 4 vCPUs (AMD EPYC).", "Our DFT code, r²SCAN single point, 10 runs: from 8 s (4 atoms, 100 k-points, spin-polarised) to 68 s (8 atoms, 192 k-points, spin-polarised, light settings) on 4 vCPUs (AMD EPYC), summing to 4.0 min.", "Our DFT code, r²SCAN single point, 2 runs (spin-polarised): 20 s (8 atoms, 1,200 k-points) and 37 s (16 atoms, 108 k-points, light settings) on 16 vCPUs (AMD EPYC).", "Our DFT code, r²SCAN relaxation (4 atoms, 432 k-points, spin-polarised, 6 steps): 25 s on 4 vCPUs (AMD EPYC).", "Our DFT code, r²SCAN relaxation (4 atoms, 2,400 k-points, spin-polarised, 5 steps): 34 s on 16 vCPUs (AMD EPYC).", "Our DFT code, r²SCAN single point with band energies (4 atoms, 2,400 k-points, bands at 243 k-points, spin-polarised): 19 s on 16 vCPUs (AMD EPYC).", "Our DFT code, r²SCAN single point with density of states (4 atoms, 1,600 k-points, spin-polarised): 37 s on 4 vCPUs (AMD EPYC).", "Our DFT code, r²SCAN+SOC single point with density of states (4 atoms, 1,600 k-points): 31 s on 16 vCPUs (AMD EPYC).", "Together these used 59 vCPU-minutes."]}}